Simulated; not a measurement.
{"material": "amorphous Zr₃₆Hf₂₆La₂₆Mg₁₂ oxide", "nominal_atomic_percent": {"Hf": 9.45, "La": 9.45, "Mg": 4.36, "O": 63.64, "Zr": 13.09}, "how_its_cells_were_made": "The learned potential PET-MAD-S 1.6 cooled 6 melts of about 100 atoms (starting temperature 4100 to 4500 K) at 90 to 300 K/ps, with its pressure corrected to DFT's, to 45% of their starting temperature, and then to 300 K in a few ps. VASP, in r²SCAN+rVV10 without spin, then relaxed each glass's atoms and volume at 0 K. Springs kept the hot anions from pairing. So fast a quench leaves more disorder than a real glass has, and the composition may really crystallise or unmix.", "cell": "Number 3 of 6. One cell's values scatter about the glass's.", "atoms_in_the_cell": {"Hf": 9, "La": 10, "Mg": 4, "O": 63, "Zr": 13}, "structure": {"method": "A learned potential's quench, last relaxed in r²SCAN+rVV10 by our DFT code.", "cubic_cell_side_angstrom": 11.1, "positions_angstrom": {"Hf": [[7.12, 3.34, 10.92], [9.88, 8.97, 1.17], [9.23, 10.29, 9.36], [1.31, 0.78, 4.39], [3.83, 5.74, 7.12], [3.73, 10.26, 6.99], [2.97, 8.57, 1.96], [3.74, 5.81, 3.6], [1.19, 4.3, 6.14]], "La": [[9.54, 6.54, 6.88], [6.71, 10.79, 0.95], [4.36, 2.59, 5.88], [9.78, 5.87, 3.2], [6.63, 8.43, 6.32], [1.56, 3.31, 1.25], [9.18, 2.12, 2.49], [1.43, 1.68, 8.17], [6.54, 7.66, 2.59], [8.93, 2.32, 6.4]], "Mg": [[2.29, 4.68, 9.3], [9.75, 4.04, 9.59], [1.4, 8.74, 4.6], [4.62, 9.12, 9.79]], "O": [[3.14, 8.92, 0.04], [2.51, 10.14, 3.32], [5.41, 6.68, 4.42], [9.69, 7.07, 0.33], [7.7, 0.39, 9.92], [2.95, 5.19, 5.34], [8.91, 0.92, 4.51], [8.54, 3.72, 4.12], [2.38, 7.36, 3.56], [4.31, 6.86, 1.83], [0.86, 8.49, 1.17], [6.8, 2.05, 1.45], [5.41, 4.22, 0.83], [1.97, 0.46, 10.21], [8.01, 6.77, 5.11], [9.27, 0.27, 7.69], [8.99, 10.78, 1.98], [5.09, 10.94, 10.4], [1.75, 2.7, 5.09], [6.81, 9.81, 3.72], [8.76, 8.53, 8.59], [10.58, 10.33, 10.88], [5.29, 4.07, 4.01], [1.91, 9.69, 6.3], [1.76, 5.93, 7.63], [10.87, 5.34, 5.24], [7.95, 3.21, 8.99], [0.41, 4.64, 10.19], [3.27, 0.54, 5.33], [4.81, 9.54, 5.45], [5.56, 2.38, 9.81], [8.83, 9.34, 5.87], [0.9, 7.71, 9.56], [5.52, 4.72, 6.57], [7.48, 5.67, 2.73], [2.65, 5.84, 10.99], [10.98, 3.41, 7.53], [9.22, 8.25, 2.93], [5.62, 9.95, 8.0], [0.28, 0.89, 6.16], [2.52, 2.95, 10.13], [0.44, 5.3, 1.81], [6.47, 1.76, 6.88], [8.06, 4.56, 6.58], [5.24, 1.38, 3.71], [3.66, 1.72, 1.35], [9.0, 5.75, 8.99], [3.72, 7.7, 7.07], [9.05, 3.37, 0.39], [6.85, 6.83, 8.03], [0.5, 1.72, 2.81], [8.14, 9.06, 0.03], [2.79, 3.65, 7.47], [11.05, 10.15, 4.38], [4.78, 9.54, 2.13], [0.18, 8.02, 6.31], [4.4, 5.37, 9.02], [3.25, 4.15, 2.52], [5.82, 7.67, 10.64], [3.91, 0.98, 8.0], [2.89, 9.45, 8.71], [0.24, 9.99, 8.45], [6.84, 5.31, 10.3]], "Zr": [[5.0, 2.92, 2.35], [7.9, 7.22, 9.95], [3.76, 1.42, 10.49], [4.73, 5.92, 10.99], [6.84, 4.81, 8.19], [6.18, 0.81, 8.59], [4.56, 10.64, 3.85], [0.59, 6.34, 0.05], [10.64, 10.12, 6.53], [1.69, 8.02, 7.69], [8.81, 10.11, 3.98], [1.4, 9.63, 10.31], [7.01, 5.02, 4.74]]}}, "density": {"method": "The volume that VASP's r²SCAN+rVV10 gave after the learned potential's quench.", "known_error": "It was 4% from the measured density (root mean square) in 45 oxide glasses and dense films.", "g_per_cm3": 6.42}, "thermal_conductivity": {"method": "Calculated by the harmonic theory of Allen and Feldman, in r²SCAN+rVV10 without spin, by our plane-wave PAW DFT code. That relaxed the cell's atoms again at its volume, to 0.003 eV/Å, and found its force constants by perturbation theory, at 500 eV and Γ. They were interpolated to 4×4×4 wavevectors, with the long-ranged forces of the Born charges. A mode's diffusivity sums its couplings to the others by the heat flux, and we gave that sum's delta function a Gaussian's standard deviation of 1.1 meV, which is four spacings of the lower half of the modes. The modes have Bose–Einstein statistics, and the structure is frozen at every temperature. Anharmonicity, the long free paths of sound waves, any electrons' heat and a film's interfaces are left out.", "known_error": "It usually reads low, and it failed its check on films. For about 55 bulk oxide glasses at room temperature, it gave a median 0.8 of the measured value, and 0.65 to 1.1 for eight in ten. About a quarter of those were measured as diffusivities, which we multiplied by our own heat capacities. For 19 oxide and nitride films the median was 0.8 too, but that range was 0.5 to 1.6, and it predicted the changes between one laboratory's films no better than assuming none. In–Zn and In–Ga–Zn oxides read 0.45 to 0.75, and no oxide of Hf or Zr could be checked. Other temperatures are nearly unchecked, and the cold values can be much lower still, as Si₃N₄'s was at 100 K.", "at_300_k_w_per_m_k": 0.806, "along_x_y_and_z_at_300_k_w_per_m_k": [0.798, 0.804, 0.815], "by_temperature_w_per_m_k": {"100 K": 0.409, "150 K": 0.563, "200 K": 0.674, "250 K": 0.752, "300 K": 0.806, "400 K": 0.871, "500 K": 0.907, "600 K": 0.928}}, "dielectric_response": {"method": "Perturbation theory in r²SCAN+rVV10 by our DFT code, on a shifted 2×2×2 mesh, with the ions' part from the harmonic modes at Γ. One soft mode can dominate that part in a cell.", "known_error": "These weren't themselves checked against measurements. In 356 oxide cells both constants were a median 2% above those of a method in VASP, whose static constant erred by about 25% against measured oxides. That one was 1.6 to 1.8 times too high for five of nine films with much La or Zr, and only 0.4 to 0.6 of the four highest measured constants, those of Nb₂O₅, SrTa₂O₆, LaLuO₃ and a bismuth borate.", "electronic_dielectric_constant": 4.23, "static_dielectric_constant": 21.9, "mean_born_charges_e": {"Hf": 4.75, "La": 4.23, "Mg": 2.14, "O": -2.49, "Zr": 4.88}}, "notes_on_the_results": {"remarks": ["1 of the 6 melts showed Bragg peaks at first, and ended amorphous only when cooled again, faster."]}, "run_times": ["r²SCAN+rVV10 relaxation, perturbation theory with a field and Allen–Feldman sums in our DFT code (99 atoms): 746 s on 16 vCPUs (AMD EPYC)."]}